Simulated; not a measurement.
{"formula": "LaMgAg4Zn2", "space_group": "R-3m", "property": "plasma frequency and Fermi velocity", "method": {"name": "r²SCAN", "program": "The DFT code and BoltzTraP2 26.3.1", "known_error": "In our tests on 28 metals, its plasma frequencies missed the measured ones by 13% in the median and were mostly too high, most of all in the magnets Fe and FeSn, at 1.7 and 2.6 times the measured."}, "notes": ["BoltzTraP2 interpolated the bands from 396 irreducible k-points. The sums over the Fermi surface are at 300 K, without spin–orbit coupling. The plasma frequency is Drude's, unscreened. All electrons are taken to have one mean free path λ, which isn't calculated. Correlations that make electrons heavier are left out."], "structure": {"cell": {"a": 4.509, "c": 27.033}, "sites": [["La", "3a", 0, 0, 0], ["Mg", "3b", 0, 0, 0.5], ["Ag", "6c", 0, 0, 0.1282], ["Ag", "6c", 0, 0, 0.4017], ["Zn", "6c", 0, 0, 0.2395]], "relaxed_in": "r²SCAN", "starting_structure": "a calculated one from the Alexandria database"}, "values": {"plasma_frequency_eV": 5.35, "rms_fermi_velocity_1e5_m_per_s": 6.08, "resistivity_times_mean_free_path_1e-16_ohm_m2": 11.9, "lowest_plasma_frequency_eV": 3.95, "highest_plasma_frequency_eV": 5.93, "resistivity_times_mean_free_path_along_best_axis_1e-16_ohm_m2": 10.0, "resistivity_times_mean_free_path_along_worst_axis_1e-16_ohm_m2": 19.3}, "ground_state": {"method": "r²SCAN", "program": "dft", "energy_above_hull_meV_per_atom": 99, "magnetic_order": "none"}, "notes_on_the_results": {"notes": ["The plasma frequency is 5.93 eV in the ab plane and 3.95 along c, with a root mean square of 5.35. On their own k-mesh, these sums have 0.59 states per eV and atom at the Fermi level.", "The resistivity times λ is 10.0 × 10⁻¹⁶ Ω m² in the ab plane and 19.3 along c, with a harmonic mean of 11.9."]}, "run_times": {"this_property": ["r²SCAN single point with band energies (8 atoms, 338 k-points, bands at 58 k-points): 19 s on 4 vCPUs (Intel Xeon).", "r²SCAN single point with band energies, 4 runs (8 atoms, 338 k-points): from 9 s (bands at 144 k-points) to 21 s (bands at 396 k-points) on 16 vCPUs, summing to 65 s.", "BoltzTraP2, band interpolation and Boltzmann transport, 3 runs (8 atoms, 6 bands): from 12 s (58 irreducible k-points) to 16 s (396 irreducible k-points) on 4 vCPUs (Intel Xeon), summing to 43 s.", "Together these used 21 vCPU-minutes."]}}